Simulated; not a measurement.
{"formula": "SrCa3O4", "space_group": "Pm-3m", "property": "band gap under pressure", "method": {"name": "r²SCAN, from cells of slightly less and more volume with the shape and atoms relaxed, at 0 K", "program": "dft", "known_error": "In our tests of r²SCAN on nine mostly stiff crystals without moments, the gap's dE/d ln V was on average 1.0 eV from the measured one and its dE/dP 7 meV per GPa, though a soft crystal's error per GPa can be many times that."}, "notes": ["The remaining notes are on the crystal's structure and ground state.", "The gap in r²SCAN is typically 20 to 30% too narrow, by our tests."], "structure": {"cell": {"a": 4.901}, "sites": [["Sr", "1a", 0, 0, 0], ["Ca", "3c", 0, 0.5, 0.5], ["O", "1b", 0.5, 0.5, 0.5], ["O", "3d", 0.5, 0, 0]], "relaxed_in": "r²SCAN", "starting_structure": "a calculated one from the Materials Project"}, "values": {"gap_slope_with_pressure_meV_per_GPa": -12.0, "gap_slope_with_log_volume_eV": 1.32, "least_direct_gap_slope_with_log_volume_eV": 1.32, "hydrostatic_bulk_modulus_GPa": 110}, "ground_state": {"method": "r²SCAN", "program": "dft", "energy_above_hull_meV_per_atom": 45, "band_gap_eV": 3.9, "magnetic_order": "none"}, "notes_on_the_results": {"notes": ["With 2% less and more volume (steps of 0.02 in ln V), and the shape and atoms relaxed, the pressure changes by +2.29 and −2.10 GPa, which is a bulk modulus of 110 GPa.", "The r²SCAN gap changes by −29 meV when squeezed and by +24 meV when stretched, so dE/d ln V is 1.32 eV and dE/dP is −12.0 meV per GPa.", "The gap stays direct, so the least direct gap has nearly the same slope."]}, "run_times": {"this_property": ["r²SCAN relaxation in a fixed cell, 3 runs (8 atoms, 500 k-points, 1 step): 7 s each on 4 vCPUs (AMD EPYC), summing to 21 s.", "r²SCAN single point with band energies, 3 runs (8 atoms, 5×5×5 k-mesh, bands at 19 k-points): 3 to 6 s each on 4 vCPUs (AMD EPYC), summing to 14 s.", "Together these used 2.3 vCPU-minutes."]}}